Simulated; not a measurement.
{"formula": "Cs2MnSe2", "space_group": "Ibam", "property": "relaxed structure and formation energy", "method": {"name": "r²SCAN+rVV10", "program": "dft", "known_error": "On compounds with a large volume per atom in our tests, it missed measured formation enthalpies by 0.06 eV per atom and volumes by 1.7% on average. Its competing phases and elements may have used one too. Put on one zero, their energies agreed within 0.13 meV per atom in nine of ten, but about one magnetic run in fifty ended in another state."}, "notes": ["A learned potential took the relaxation's first steps, and DFT finished it. No distortion of lower symmetry was looked for, except any that an order of spins or orbitals brings, so the crystal may be unstable against one.", "The hull is built from a list of measured and predicted phases of these elements, in the same method. Most of those were relaxed by a learned potential and then loosely by DFT, which in a few left the potential's cell as it was.", "In our tests the cohesive energies of 22 transition metals missed by 0.4 eV per atom on average, and a compound carries its elements' errors in proportion.", "The formation energy is relative to bcc Cs, antiferromagnetic δ-Mn (lower in r²SCAN+rVV10 than its usual form) and trigonal Se.", "Our list of phases has no other structure of this formula, so none was compared.", "Without a U, the gap in r²SCAN+rVV10 of a compound with moments on an open d shell can be several times too narrow.", "r²SCAN+rVV10 can choose the wrong magnetic order, or give one to a crystal that really has none."], "structure": {"cell": {"a": 7.535, "b": 14.323, "c": 6.596}, "sites": [["Cs", "8j", 0.1612, 0.3512, 0], ["Mn", "4a", 0, 0, 0.25], ["Se", "8j", 0.1796, 0.0972, 0]], "relaxed_in": "r²SCAN+rVV10", "before_relaxation": {"source": "a measured one from the Crystallography Open Database", "space_group": "Ibam", "cell": {"a": 7.589, "b": 14.323, "c": 6.684}, "sites": [["Cs", "8j", 0.1602, 0.3511, 0], ["Mn", "4a", 0, 0, 0.25], ["Se", "8j", 0.1805, 0.0979, 0]]}}, "values": {"formation_energy_eV_per_atom": -1.316, "energy_above_hull_meV_per_atom": 0, "cohesive_energy_eV_per_atom": 3.4, "band_gap_eV": 2.55, "gap_is_direct": false, "least_direct_gap_eV": 2.74, "density_g_per_cm3": 4.47, "volume_Å3_per_atom": 35.6, "magnetic_order": "antiferromagnetic", "kind_of_order_is_decided_in_this_method": true, "net_moment_μB_per_formula_unit": 0.0, "dimensions_of_bonding": 3, "is_polar": false, "nearest_neighbours_Å": {"Mn–Se": 2.55, "Cs–Se": 3.59}, "neighbours": {"Cs": "6 Se at 3.59 to 3.98 Å and 2 Mn at 3.71 Å", "Mn": "4 Se at 2.55 Å [MnSe₄ tetrahedron, angles 99 to 116°]", "Se": "2 Mn at 2.55 Å (81° apart) and 6 Cs at 3.59 to 3.98 Å"}, "shortest_distances_of_other_pairs_Å": {"Mn–Mn": 3.3}, "lowest_mixture_of_other_formulas": [{"formula": "Cs6MnSe4", "space_group": "P6_3mc", "share_of_atoms": 0.55, "formation_energy_eV_per_atom": -1.319, "structure_is_by_analogy": true}, {"formula": "Cs2Mn3Se4", "space_group": "Ibam", "share_of_atoms": 0.45, "formation_energy_eV_per_atom": -1.233, "structure_is_from": "the Materials Project"}], "energy_above_that_mixture_meV_per_atom": -35}, "measured": ["Measured at an unlisted temperature: a = 7.589 Å, b = 14.323 Å and c = 6.684 Å (Bronger et al., Zeitschrift für anorganische und allgemeine Chemie 574, 99, 1989; COD 1539896). The relaxed volume is 2.0% smaller. In the measured cell, the relaxed fractional coordinates put every atom within 0.02 Å of its measured place.", "Measured: volume 36.33 Å³/atom (diffraction)."], "notes_on_the_results": {"notes": ["Through its 4 Se, Mn shares edges with 2 Mn. That count leaves out Cs.", "The relaxed crystal is itself among the listed phases, one from the Materials Project, and the Materials Project or the COD lists a sample in its space group.", "The band gap is indirect, from a point near k = (0, 0.04, 0.47) to Γ. The least direct gap lies at Γ. Here k is in the reciprocal axes of the conventional cell."]}, "run_times": {"relaxation_and_ground_state": ["r²SCAN+rVV10 single point, 7 runs (spin-polarised): from 14 s (10 atoms, 32 k-points, light settings) to 27 s (20 atoms, 16 k-points, light settings) on 4 vCPUs (AMD EPYC), summing to 2.3 min.", "r²SCAN+rVV10 single point, 4 runs (20 atoms, spin-polarised, light settings): from 8 s (16 k-points) to 11 s (24 k-points) on 16 vCPUs (AMD EPYC), summing to 38 s.", "r²SCAN+rVV10 relaxation, 4 runs (10 atoms, spin-polarised): from 11 s (120 k-points, 2 steps) to 25 s (32 k-points, 5 steps) on 16 vCPUs (AMD EPYC), summing to 65 s.", "r²SCAN+rVV10 single point with band energies, 3 runs (10 atoms, 120 k-points, spin-polarised): from 22 s (bands at 20 k-points) to 41 s (bands at 61 k-points) on 16 vCPUs (AMD EPYC), summing to 87 s.", "Together these used 60 vCPU-minutes."]}}